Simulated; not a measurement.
{"formula": "CsScSnI6", "space_group": "P312", "property": "electric field gradients and quadrupole couplings", "method": {"name": "r²SCAN+rVV10", "program": "dft", "known_error": "In our tests on 74 crystals, 83 quadrupole couplings of various elements lay typically 10% from the measured ones, and within 25% four times in five, though small ones can be far off."}, "notes": ["The gradients are for atoms at rest. Vzz is the tensor's principal value of largest size. A coupling is the size of eQVzz/h, for the isotope's tabulated quadrupole moment Q (Stone, IAEA, INDC(NDS)-0833, 2021).", "Spin–orbit coupling is left out, which can move the gradients at and beside Sn and I. In our tests it moved some heavy elements' by next to nothing, and Bi's in Bi₂Se₃ by over half.", "The remaining notes are on the crystal's structure and ground state.", "The gap of a halide in r²SCAN+rVV10 is typically 25 to 35% too narrow, by our tests.", "With spin–orbit coupling a gap in r²SCAN+rVV10 is usually too narrow, so it needn't be nearer the real one than the gap without."], "structure": {"cell": {"a": 7.814, "c": 8.285}, "sites": [["Cs", "1a", 0, 0, 0], ["Sc", "1d", "1/3", "2/3", 0.5], ["Sn", "1f", "2/3", "1/3", 0.5], ["I", "6l", 0.0246, 0.3781, 0.294]], "relaxed_in": "r²SCAN+rVV10", "starting_structure": "a calculated one from the Alexandria database"}, "values": {"sites": {"Cs": {"Vzz_1e21_V_per_m2": -3.43, "asymmetry": 0.0, "isotope": "133Cs", "quadrupole_coupling_size_MHz": 0.285, "highest_NQR_line_MHz": 0.061}, "Sc": {"Vzz_1e21_V_per_m2": -0.27, "asymmetry": 0.0, "isotope": "45Sc", "quadrupole_coupling_size_MHz": 1.44, "highest_NQR_line_MHz": 0.308}, "Sn": {"Vzz_1e21_V_per_m2": 0.039, "asymmetry": 0.0}, "I": {"Vzz_1e21_V_per_m2": -21.5, "asymmetry": 0.34, "Vzz_axis": "at 90° to its shortest bond (to Sc)", "isotope": "127I", "quadrupole_coupling_size_MHz": 358, "highest_NQR_line_MHz": 105}}}, "ground_state": {"method": "r²SCAN+rVV10", "program": "dft", "energy_above_hull_meV_per_atom": 57, "magnetic_order": "none"}, "notes_on_the_results": {"notes": ["By Löwdin's projections, I's p orbital along the axis of Vzz holds 1.90 electrons, and the two across it 1.72 each on average. These counts move charge from anions to cations, so they compare only between sites with like neighbours, and to about 0.03 electron. In our tests an imbalance of under 0.2 electron followed the gradient poorly."]}, "run_times": {"this_property": ["r²SCAN+rVV10 single point with electric field gradients (9 atoms, 5×5×5 k-mesh): 43 s on 4 vCPUs (Intel Xeon).", "r²SCAN+rVV10 single point (9 atoms, 5×5×5 k-mesh): 56 s on 4 vCPUs (Intel Xeon).", "Together these used 6.6 vCPU-minutes."]}}